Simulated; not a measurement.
{"fragment": "F", "formula": "F", "face": "CoSi₂(111)", "about": "Part of a network of reactions for the thermal atomic layer deposition of CoSi2 on itself. The slab was cut from the crystal at rev-vdW-DF2's lattice (a = 5.349 Å), and is 10.7 Å thick, with its lowest 50% of atoms held and Si outermost. In rev-vdW-DF2 it had the lowest surface energy of 18 endings of 9 low-index faces that aren't polar, each in its smallest cell, at chemical potentials midway between those of the film's equilibria with its two neighbouring solids. In rev-vdW-DF2's tests of this slab with Cl, CO and an adatom, a finer k-mesh than the energies' moved an energy of adsorption by up to 0.02 eV (1.6%), a wider cell (where the site was the same) by 0.01 eV (1.2%), and more held layers by 0.09 eV (7.5%), where the percentages are of those energies' mean size.", "method": "Plane-wave PAW DFT. rev-vdW-DF2 made the structures and vibrations, from starts that learned potentials proposed, and r²SCAN+rVV10, optB88-vdW and RPBE are single points on those structures. optB88-vdW is close kin to rev-vdW-DF2, so their agreement shows little, and RPBE has no dispersion, so it binds large fragments too weakly. A star marks what is adsorbed. Each fragment is alone in its cell on a clean face, where a film that grows is crowded and rough. Energies are electronic, with no zero-point energy unless they say so. The slab is Co36Si72, with its lowest 54 atoms held, in a cell of 1.12 nm² by 25 Å, with a dipole correction. Its k-mesh is 2×2 shifted for structures and 3×3 shifted for energies, which are extrapolated from a Gaussian smearing of 0.2 eV. Each energy had a search for lower electronic states. rev-vdW-DF2's also tested for a magnet, and the other methods have spin only where it found one. Free molecules and solids were relaxed in rev-vdW-DF2 too, in cells and meshes of their own, and each method has one cutoff for them and the slab. Atoms count as bonded within 1.22 times the sum of their covalent radii plus 0.1 Å, and hollows of different stacking aren't told apart. Wavenumbers are with the slab held still, so by the reduced mass the stretch of a bond to one of its atoms is too low, by up to about half where that atom is much the lighter.", "search": "The learned potential PET-MAD relaxed 32 starts, which were made by docking it at random sites. Another learned potential relaxed 48 more starts. DFT relaxed 1 of the proposed structures.", "known_errors": ["Against 9 binding energies of H, O and small molecules on Ru, Rh and Ir, derived from measurements, the mean absolute error was 0.33 eV (29% of the mean size) in rev-vdW-DF2, 0.49 (43%) in r²SCAN+rVV10, 0.33 (29%) in optB88-vdW and 0.29 (25%) in RPBE. In rev-vdW-DF2, all of them were too strong. RPBE's error is mostly that of NH₃ and two alkanes, which it binds too weakly or not at all. In rev-vdW-DF2, 7 differences between them of over 0.2 eV (0.61 on average) were 25% off, and 100% had the right sign. So rev-vdW-DF2 missed our pass mark (0.2 eV and 25%, with differences under 50% off and 85% right in sign). Trends between faces are barely tested. No measured case had a halogen, a precursor or a large ligand, or was on Mo or a compound.", "A random 75 early fragments were searched again, about three times as hard and from another seed. In rev-vdW-DF2 that found a state over 0.1 eV lower (3% of a mean formation energy) in 6 of them, by at most 0.8 eV. The larger ones among them had had about 50 to 65 starts on PET-MAD, where later ones have 112."], "adsorption_energy_eV": {"reaction": "F(g) → F*", "unpaired_electrons_in_the_gas": 1, "rev-vdW-DF2": -4.98, "r²SCAN+rVV10": -4.88, "optB88-vdW": -4.96, "RPBE": -4.53, "range": "0.45 eV, 9% of their mean size (0.10 eV without RPBE)", "signs": "agree"}, "formation_energy_eV": {"reaction": "HF(g) → F* + 0.5 H2(g)", "rev-vdW-DF2": -1.09, "r²SCAN+rVV10": -1.21, "optB88-vdW": -1.17, "RPBE": -0.85, "range": "0.36 eV, 33% of their mean size (0.12 eV without RPBE)", "signs": "agree"}, "desorption": {"about": "Whole, by detailed balance with an ideal gas, assuming that every collision sticks with no barrier, on 15 sites a nm². It may react sooner. The adsorbate's atoms vibrate harmonically on a rigid slab, with imaginary modes and those under 50 cm⁻¹ raised to that, which understates the entropy of what is loosely bound.", "°C": [200, 300, 400], "rev-vdW-DF2_zero_point_change_on_adsorbing_eV": 0.05, "free_energy_of_adsorption_at_10_Pa_eV": {"rev-vdW-DF2": [-3.97, -3.76, -3.56], "r²SCAN+rVV10": [-3.87, -3.67, -3.46], "optB88-vdW": [-3.95, -3.74, -3.54], "RPBE": [-3.52, -3.31, -3.11]}, "log10_rate_constant_per_s": {"rev-vdW-DF2": [-38.0, -28.8, -22.4], "r²SCAN+rVV10": [-37.0, -28.0, -21.7], "optB88-vdW": [-37.8, -28.7, -22.3], "RPBE": [-33.2, -24.9, -19.1], "range": [4.8, 3.9, 3.3], "range_without_RPBE": [1.0, 0.8, 0.7]}}, "in_rev-vdW-DF2": {"bonded": "F to 1 Si", "bonds_to_the_slab_Å": {"F1–Si(s)": [1.63]}, "bader_charge_e": -0.86, "work_function_eV": {"clean": 5.15, "with_it": 5.37}, "largest_move_of_a_slab_atom_Å": 0.07, "wavenumbers_cm-1": "117 118 609", "structure_Å": "F1 0.00 0.00 1.70; Si(s) -0.01 0.00 0.07"}, "run_times": ["a search for a fragment's poses with the learned potential PET-MAD (109 atoms): 77 s on 16 vCPUs (Intel Xeon).", "relaxations with a learned potential, and not DFT (109 atoms): 4 s on one shared H100.", "rev-vdW-DF2 relaxation of a slab, 2 runs (108 to 109 atoms): 32 to 39 s each on 16 vCPUs (AMD EPYC).", "rev-vdW-DF2 single point on a slab, with a search for lower electronic states, 3 runs (108 to 109 atoms): 21 to 639 s each on 16 vCPUs (AMD EPYC, Intel Xeon).", "r²SCAN+rVV10 single point on a slab, with a search for lower electronic states, 2 runs (108 to 109 atoms): 135 to 218 s each on 16 vCPUs (AMD EPYC, Intel Xeon).", "optB88-vdW single point on a slab, with a search for lower electronic states, 2 runs (108 to 109 atoms): 38 to 83 s each on 16 vCPUs (AMD EPYC, Intel Xeon).", "RPBE single point on a slab, with a search for lower electronic states, 2 runs (108 to 109 atoms): 30 to 31 s each on 16 vCPUs (AMD EPYC).", "rev-vdW-DF2 force constants of an adsorbate by finite differences in the DFT code (109 atoms): 78 s on 16 vCPUs (AMD EPYC)."]}